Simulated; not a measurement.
{"material": "amorphous SiO₂/largely crystalline HfO₂ with an oxide layer of 75% Al and 25% Lu", "family": "dipole layers between amorphous silica and largely crystalline hafnia", "design": {"dopant": "Al", "codopant": "Lu", "share": 25}, "added_cations_1e14_per_cm2": {"Al": 5.44, "Lu": 1.81}, "method": "Learned potentials made this structure. NEP89 quenched the two films, and PET-MAD relaxed them, and then, with every mass set to 25 u, melted the middle of the stack at 5000 K, held it at 3200 K for 4.5 ps, cooled it to 1400 K in 9 ps and then to 100 K, and relaxed it. r²SCAN at 500 eV (PAW, Γ point, dipole correction) then relaxed it for up to 12 steps, towards 0.12 eV/Å. Atoms tagged 0 stayed where the potentials put them, and those tagged 2 moved as one body. The undoped stacks' and crystalline oxides' values were calculated beforehand in the DFT code, with the same PAW files. A threshold shift is the vacuum step of a blank, which is the same stack with a layer of HfO₂, less this stack's.", "check_against_measurements": "This method missed its check: for six elements, differences between mean shifts were 0.32 V off, where 0.25 was allowed and predicting no change gives 0.44. That supports a large change's direction, and not its size. The other quantities are unchecked. Measured with Al alone, in other stacks: +40 mV for each 10¹⁴/cm² (Suarez-Segovia et al., IEEE Electron Device Letters), and +0.12 V for 0.56 nm of its oxide (Zheng et al., IEEE Transactions on Electron Devices, 2022). No measured shift was compared for Lu.", "limits": "There is no silicon channel, gate metal or fixed charge, and the layer was put at the interface by hand. The potentials have no explicit long-range electrostatics. PET-MAD's energies favour large dipoles more than r²SCAN's do, so it probably exaggerates differences between layers. The slab's free faces can set its gap. The melt's height is fixed by an assumed volume for each oxide, which the added thickness mostly repeats.", "note": "This is one small glass. Its step scatters from glass to glass by 0.6 to 1.2 V, depending on the layer, so only the mean of many is a prediction. A state's shares are as the DFT code divides it among the atoms, and another division would give other shares.", "zero_of_the_shifts": "The blank only adds HfO₂ to HfO₂, which should shift nothing, yet its vacuum step lies 0.26 ± 0.05 V from that of the stack with no layer, for an unknown cause. So the zero of these shifts is unsure by about that much, and those from the blank were mostly more negative than the measured ones. This layer's mean shift is negative from the blank and positive from the stack with no layer, so the calculation doesn't show which way it moves a threshold.", "threshold_shift_of_all_cells_V": {"mean": -0.041, "standard_error": 0.077, "cells": 127, "mean_from_the_stack_with_no_layer": 0.223}, "r2SCAN": {"vacuum_step_hafnia_less_silica_eV": -0.817, "slab_gap_eV": 4.457, "highest_filled_state_shares": {"Si": 0.0, "O": 0.94, "Hf": 0.04, "Al": 0.01, "Lu": 0.0}, "lowest_empty_state_shares": {"Si": 0.0, "O": 0.4, "Hf": 0.6, "Al": 0.0, "Lu": 0.0}, "threshold_shift_V": -1.265, "largest_force_left_eV_per_angstrom": 0.085, "dopants": {"Al": {"effective_coordination_number": 4.02, "oxygen_bond_angstrom": 1.776, "share_of_its_oxygens_on_Si": 0.3, "share_of_its_oxygens_on_Hf": 0.61}, "Lu": {"effective_coordination_number": 4.26, "oxygen_bond_angstrom": 2.138, "share_of_its_oxygens_on_Si": 0.5, "share_of_its_oxygens_on_Hf": 0.25}}, "Si_O_Si_bridges": 44, "oxygens_on_one_Si": 8, "O_O_bonds": 0}, "structure_from_the_learned_potentials": {"cell_angstrom": [10.5, 10.5, 28.0], "elements": "Si Si Si O O Si O Si O O O O O Si O Si O Si O O O Si O O Si O O O O O Si Si Si O Si Si O Si O O O O Si O Si O O O O O Si Si O O O Si Si O O O Si O O Si O O O O O O O O Hf O O O Hf O O O O O O O O O O O Hf Hf O O O O Hf O Hf Hf Hf Hf Hf O O O O Hf O Hf O Hf Hf O O O O Hf O O Hf O Hf Hf Hf O O Hf Hf O Hf Hf O O O O Hf O O O O O O O O O O Al O O O Al O Lu O O Lu Al O O Al Al O O O Al", "tags": "10000010011110101010001000001111110011000001101000111111111011110110100012221221221222211111122111212121121212221121112221122111221221211122122111111111111111111111", "positions_angstrom": [[4.54, 5.112, 11.413], [4.351, 6.326, 8.601], [2.448, 8.462, 7.752], [2.838, 4.144, 5.912], [7.627, 9.33, 5.054], [5.653, 1.527, 7.501], [5.268, 0.592, 8.766], [7.677, 0.293, 5.749], [6.146, 0.677, 6.182], [0.925, 5.966, 12.246], [7.482, 7.684, 12.214], [4.15, 6.116, 10.188], [3.098, 10.036, 13.378], [7.079, 5.138, 5.854], [7.444, 10.061, 11.17], [1.261, 4.443, 6.162], [2.179, 3.855, 10.066], [0.442, 7.311, 6.103], [3.607, 9.978, 10.745], [1.574, 8.473, 6.369], [0.241, 3.421, 5.361], [9.214, 2.897, 5.677], [8.844, 5.59, 12.113], [8.537, 1.519, 5.018], [8.112, 7.9, 5.684], [5.745, 7.101, 8.443], [7.882, 7.853, 7.305], [10.353, 6.924, 7.553], [10.213, 4.631, 10.187], [8.309, 1.761, 12.2], [0.425, 7.333, 9.05], [8.715, 0.615, 11.098], [7.414, 6.293, 11.45], [1.529, 6.216, 9.463], [7.291, 6.694, 8.294], [4.309, 4.074, 6.59], [7.147, 9.79, 13.83], [6.857, 9.174, 12.4], [3.362, 9.729, 8.1], [4.557, 2.524, 6.903], [8.149, 4.062, 5.293], [8.451, 0.153, 7.166], [8.473, 1.536, 8.035], [9.989, 7.299, 10.375], [3.812, 0.194, 9.314], [7.405, 5.312, 7.446], [1.307, 8.652, 8.916], [3.285, 7.091, 7.666], [7.002, 2.208, 8.105], [9.685, 7.836, 5.25], [3.734, 9.166, 12.141], [10.211, 5.899, 11.21], [7.704, 6.393, 9.844], [2.279, 2.125, 12.006], [1.572, 1.237, 14.675], [8.352, 2.013, 13.808], [3.034, 2.703, 10.741], [8.889, 1.205, 9.574], [10.103, 10.493, 11.596], [4.376, 4.826, 8.025], [2.333, 6.594, 12.857], [6.116, 5.405, 11.746], [4.416, 3.512, 11.112], [1.093, 4.667, 9.321], [0.984, 4.418, 7.781], [3.092, 1.616, 9.53], [5.602, 6.396, 17.312], [9.368, 2.627, 7.275], [8.298, 6.186, 17.384], [7.318, 6.586, 5.12], [1.026, 5.926, 5.524], [5.529, 4.662, 5.665], [1.437, 9.941, 18.878], [3.934, 6.453, 21.16], [6.422, 1.207, 22.919], [3.934, 9.952, 21.161], [6.78, 2.973, 18.891], [6.464, 6.453, 20.962], [1.217, 6.449, 20.983], [2.624, 1.037, 18.93], [6.421, 4.704, 22.916], [3.622, 1.199, 22.98], [7.938, 1.213, 19.161], [8.861, 8.201, 22.982], [1.176, 4.7, 22.939], [6.422, 8.209, 22.912], [9.191, 2.946, 21.168], [10.474, 5.327, 14.94], [6.797, 10.012, 18.871], [4.313, 8.261, 17.257], [5.364, 8.134, 19.248], [0.065, 4.748, 19.13], [3.306, 2.933, 17.594], [6.463, 9.96, 20.958], [2.473, 6.45, 22.562], [8.037, 10.35, 17.038], [1.605, 6.598, 18.819], [6.885, 6.834, 15.712], [10.309, 1.198, 21.462], [9.392, 1.305, 17.712], [7.714, 9.951, 22.547], [0.093, 8.148, 19.334], [1.218, 9.951, 20.982], [5.363, 1.23, 19.354], [2.567, 4.848, 18.957], [2.473, 2.948, 22.562], [6.92, 2.389, 14.382], [10.306, 4.698, 21.465], [7.833, 4.732, 19.424], [7.714, 6.451, 22.549], [2.473, 9.95, 22.563], [9.191, 9.949, 21.165], [7.898, 8.262, 18.83], [0.097, 1.227, 19.351], [6.466, 2.949, 20.959], [1.66, 2.984, 18.825], [2.979, 6.661, 17.065], [8.43, 8.235, 15.679], [7.714, 2.947, 22.548], [3.621, 8.2, 22.979], [5.052, 4.702, 21.443], [3.963, 4.82, 17.187], [6.734, 6.416, 18.954], [1.218, 2.944, 20.98], [3.937, 2.951, 21.163], [9.441, 8.196, 17.512], [4.24, 1.135, 17.579], [2.675, 8.373, 18.857], [5.052, 8.204, 21.441], [5.054, 1.202, 21.442], [5.46, 9.971, 17.444], [1.177, 8.202, 22.939], [8.86, 4.697, 22.98], [0.464, 6.868, 17.105], [10.307, 8.2, 21.464], [5.339, 4.623, 19.149], [0.053, 9.945, 17.387], [2.234, 4.582, 15.943], [1.178, 1.202, 22.939], [8.864, 1.197, 22.981], [0.502, 2.577, 17.195], [9.191, 6.45, 21.17], [3.62, 4.702, 22.977], [3.067, 9.968, 16.602], [5.923, 2.379, 17.173], [3.065, 0.336, 15.019], [8.504, 3.179, 17.55], [3.519, 5.497, 12.616], [7.529, 5.597, 14.408], [9.074, 5.01, 13.979], [2.733, 7.912, 11.987], [1.239, 0.561, 12.71], [9.071, 0.862, 14.759], [9.42, 3.269, 13.955], [0.858, 3.191, 15.23], [5.61, 2.728, 15.434], [5.338, 8.037, 15.508], [5.273, 8.849, 12.304], [1.411, 6.142, 15.706], [8.071, 9.968, 15.276], [2.099, 7.018, 14.365], [4.35, 1.448, 15.424], [5.067, 4.363, 15.622], [9.078, 4.733, 18.183]]}, "structure_after_r2SCAN": {"cell_angstrom": [10.5, 10.5, 28.0], "elements": "Si Si Si O O Si O Si O O O O O Si O Si O Si O O O Si O O Si O O O O O Si Si Si O Si Si O Si O O O O Si O Si O O O O O Si Si O O O Si Si O O O Si O O Si O O O O O O O O Hf O O O Hf O O O O O O O O O O O Hf Hf O O O O Hf O Hf Hf Hf Hf Hf O O O O Hf O Hf O Hf Hf O O O O Hf O O Hf O Hf Hf Hf O O Hf Hf O Hf Hf O O O O Hf O O O O O O O O O O Al O O O Al O Lu O O Lu Al O O Al Al O O O Al", "tags": "10000010011110101010001000001111110011000001101000111111111011110110100012221221221222211111122111212121121212221121112221122111221221211122122111111111111111111111", "positions_angstrom": [[4.592, 5.102, 11.384], [4.351, 6.326, 8.601], [2.448, 8.462, 7.752], [2.838, 4.144, 5.912], [7.627, 9.33, 5.054], [5.653, 1.527, 7.501], [5.254, 0.602, 8.776], [7.677, 0.293, 5.749], [6.146, 0.677, 6.182], [1.018, 5.866, 12.135], [7.57, 7.618, 12.203], [4.158, 6.114, 10.183], [3.324, 9.946, 13.266], [7.079, 5.138, 5.854], [7.533, 9.92, 10.993], [1.261, 4.443, 6.162], [2.316, 3.955, 9.988], [0.442, 7.311, 6.103], [3.442, 10.035, 10.729], [1.574, 8.473, 6.369], [0.241, 3.421, 5.361], [9.214, 2.897, 5.677], [8.888, 5.497, 12.047], [8.537, 1.519, 5.018], [8.112, 7.9, 5.684], [5.745, 7.101, 8.443], [7.882, 7.853, 7.305], [10.353, 6.924, 7.553], [10.272, 4.59, 10.146], [8.292, 1.553, 12.194], [0.42, 7.347, 9.046], [8.753, 0.519, 11.031], [7.478, 6.233, 11.427], [1.55, 6.25, 9.421], [7.291, 6.694, 8.294], [4.309, 4.074, 6.59], [6.934, 9.769, 13.627], [6.863, 9.075, 12.204], [3.362, 9.729, 8.1], [4.557, 2.524, 6.903], [8.149, 4.062, 5.293], [8.451, 0.153, 7.166], [8.473, 1.536, 8.035], [10.012, 7.269, 10.383], [3.781, 0.226, 9.29], [7.405, 5.312, 7.446], [1.292, 8.674, 8.903], [3.285, 7.091, 7.666], [7.002, 2.208, 8.105], [9.685, 7.836, 5.25], [3.803, 9.062, 12.007], [10.25, 5.847, 11.18], [7.741, 6.383, 9.82], [2.266, 2.236, 11.946], [1.448, 0.998, 14.298], [8.19, 1.882, 13.783], [3.075, 2.763, 10.693], [8.913, 1.219, 9.557], [10.164, 10.402, 11.449], [4.376, 4.826, 8.025], [2.361, 6.553, 12.786], [6.163, 5.369, 11.681], [4.485, 3.5, 11.074], [1.148, 4.696, 9.301], [0.984, 4.418, 7.781], [3.072, 1.654, 9.489], [5.319, 6.376, 17.231], [9.368, 2.627, 7.275], [8.044, 5.981, 17.138], [7.318, 6.586, 5.12], [1.026, 5.926, 5.524], [5.529, 4.662, 5.665], [1.223, 9.829, 18.635], [3.747, 6.329, 20.917], [6.234, 1.083, 22.676], [3.747, 9.828, 20.918], [6.653, 2.809, 18.665], [6.276, 6.329, 20.719], [1.029, 6.325, 20.74], [2.446, 0.905, 18.681], [6.233, 4.58, 22.673], [3.434, 1.075, 22.737], [7.769, 1.055, 18.86], [8.674, 8.077, 22.739], [0.988, 4.576, 22.696], [6.234, 8.086, 22.669], [9.003, 2.822, 20.925], [10.48, 5.148, 14.707], [6.603, 9.83, 18.646], [4.128, 8.172, 17.021], [5.186, 8.104, 19.036], [-0.123, 4.593, 18.878], [3.187, 2.847, 17.456], [6.276, 9.836, 20.715], [2.286, 6.326, 22.32], [7.913, 9.991, 16.927], [1.382, 6.513, 18.58], [6.514, 6.424, 15.488], [10.121, 1.074, 21.219], [9.215, 1.129, 17.38], [7.527, 9.827, 22.304], [-0.109, 8.028, 19.087], [1.03, 9.827, 20.739], [5.201, 1.081, 19.108], [2.367, 4.762, 18.728], [2.285, 2.825, 22.319], [6.721, 2.373, 14.144], [10.118, 4.574, 21.222], [7.671, 4.575, 19.204], [7.526, 6.327, 22.306], [2.285, 9.826, 22.32], [9.003, 9.825, 20.923], [7.726, 8.06, 18.663], [-0.091, 1.112, 19.065], [6.278, 2.825, 20.717], [1.47, 2.845, 18.578], [2.755, 6.544, 16.851], [8.061, 7.989, 15.464], [7.526, 2.823, 22.306], [3.434, 8.076, 22.736], [4.865, 4.579, 21.2], [3.806, 4.752, 17.095], [6.587, 6.277, 18.746], [1.031, 2.82, 20.737], [3.749, 2.828, 20.921], [9.18, 8.058, 17.244], [4.077, 1.039, 17.362], [2.481, 8.276, 18.588], [4.864, 8.08, 21.198], [4.866, 1.078, 21.199], [5.326, 9.856, 17.137], [0.99, 8.078, 22.697], [8.672, 4.573, 22.737], [0.242, 6.717, 16.858], [10.119, 8.076, 21.222], [5.165, 4.483, 18.916], [-0.105, 9.775, 17.112], [2.226, 4.444, 15.685], [0.99, 1.078, 22.696], [8.676, 1.073, 22.738], [0.398, 2.397, 16.888], [9.004, 6.326, 20.927], [3.433, 4.578, 22.734], [2.944, 9.919, 16.353], [5.775, 2.266, 16.944], [2.981, 0.276, 14.8], [8.357, 3.024, 17.304], [3.609, 5.504, 12.615], [7.456, 5.39, 14.17], [9.017, 4.831, 13.879], [2.735, 7.865, 11.883], [1.467, 0.39, 12.289], [8.706, 0.763, 14.896], [9.308, 3.086, 13.927], [0.867, 3.018, 14.94], [5.477, 2.747, 15.259], [5.087, 7.78, 15.24], [5.326, 8.678, 11.839], [1.345, 6.012, 15.542], [7.756, 9.729, 15.148], [2.016, 7.002, 14.259], [4.12, 1.542, 15.211], [5.183, 4.474, 15.559], [8.893, 4.576, 17.936]]}, "run_times": ["melt and quench of 2 cells with the learned potential PET-MAD, 64 runs (164 atoms): 2,126 to 6,002 s each on 4 vCPUs (AMD EPYC, Intel Xeon).", "r²SCAN relaxation, 128 runs (164 atoms): 113 to 1,000 s each on 16 vCPUs (AMD EPYC, Intel Xeon).", "HSE06 single point, 4 runs (164 atoms): 379 to 558 s each on 16 vCPUs (AMD EPYC)."]}